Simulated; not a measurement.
{"series": "A molecule breaks one of a surface atom's bonds (the proton's relay: none; the surface: Ge(111), with one H on each top Ge atom; the site: 1; the bond: to *Ge (a back bond); the atom's end groups: I₃; the atom's bonds to the solid: 1; the added atom: Si)", "what_changes": "the etchant", "about": "These values are gathered from the members' own records, and the series may have further members that aren't given here. A pair of members is compared in the methods that have both. The methods disagree on it if two put it in opposite orders, each by more than any stated margin, and it's otherwise too close to tell if one is within that margin. Signs are counted likewise. A percentage is null where the mean size is within the margin. Agreement between methods doesn't show that they're right.", "quantities": [{"quantity": "the barrier from the lowest earlier minimum on the surface to the saddle, in eV", "methods_and_checks": ["Plane-wave PAW DFT on slabs in VASP 6.6.1, with no zero-point terms. A learned potential proposed the structures, r²SCAN+rVV10 converged them, and any other method is a single point on those. Where 17 saddles from the same search were set against experiments, mostly for small molecules on silicon and metals, r²SCAN+rVV10's energy from the gas was off by 0.38 eV on average (70% of their mean size), and too low in 16. Against seven measured activation energies of eliminations from silanes, halodisilanes and germanes in the gas, r²SCAN+rVV10 with zero-point terms was off by 0.18 eV on average (8%), and missed our mark on the changes between like reactions (0.28 eV off, or about 100% of their mean size). On those molecules ωB97M-V (7%) and CCSD(T) (5%) met our marks. The highest step of one atom's removal didn't predict the measured activation energies of eight whole etches of Si and SiO₂, and missed our mark. Three of those, all by halogens or their atoms, had a stage for which no path to a stable product was found, and the other five were off by 0.8 eV on average (about 80%). These checks, and any counts of repeated searches, are from calculations in our DFT code, another code. The quickest 26 of 28 steps that were searched afresh in both codes had the same sort of outcome, though in one a search found only a part of the path. Their r²SCAN+rVV10 barriers and other energies differed by a mean 0.018 eV (under 2%), and by at most 0.05 eV but for two reaction energies (0.13 and 0.28 eV), whose searches probably found different products. The other 2 weren't compared. RPBE has no dispersion term, so can put a state that dispersion binds, as it does a large adsorbed molecule, far too high. The methods' agreement is therefore also counted without it. A value “on a cluster” is a hybrid's on the slab, corrected to the named method on a cluster that is cut from it, and so isn't independent of that hybrid's."], "members": [{"member": "HCl", "r²SCAN+rVV10": 2.01, "HSE06-D3(BJ)": 2.24, "rev-vdW-DF2": 1.83, "RPBE": 1.97, "ωB97M-V on a cluster": 2.38}, {"member": "HF", "note": "Its own record lists a doubt.", "r²SCAN+rVV10": 1.89, "HSE06-D3(BJ)": 2.15, "rev-vdW-DF2": 1.8, "RPBE": 1.87, "ωB97M-V on a cluster": 2.19}, {"member": "H₂O", "r²SCAN+rVV10": 1.68, "HSE06-D3(BJ)": 1.88, "rev-vdW-DF2": 1.58, "RPBE": 1.44, "ωB97M-V on a cluster": 1.9}, {"member": "I₂", "note": "Its own record lists a doubt.", "r²SCAN+rVV10": 1.69, "HSE06-D3(BJ)": 1.81, "rev-vdW-DF2": 1.42, "RPBE": 1.37, "ωB97M-V on a cluster": 2.15}], "agreement": {"margin": 0.03, "all methods but RPBE and ωB97M-V on a cluster": {"on_each_member's_sign": {"agree": 4, "disagree": 0}, "on_each_pair's_order": {"agree": 4, "disagree": 0, "too_close_to_tell": 2}}, "all methods": {"on_each_member's_sign": {"agree": 4, "disagree": 0}, "on_each_pair's_order": {"agree": 4, "disagree": 1, "too_close_to_tell": 1}}, "HSE06-D3(BJ) against r²SCAN+rVV10": {"on_each_member's_sign": {"agree": 4, "disagree": 0}, "on_each_pair's_order": {"agree": 5, "disagree": 0, "too_close_to_tell": 1}, "mean_difference": 0.203, "mean_absolute_difference_as_percent_of_the_mean_size": 11.1, "mean_absolute_difference_in_changes_between_members_as_percent_of_their_mean_size": 37.8}, "rev-vdW-DF2 against r²SCAN+rVV10": {"on_each_member's_sign": {"agree": 4, "disagree": 0}, "on_each_pair's_order": {"agree": 4, "disagree": 0, "too_close_to_tell": 2}, "mean_difference": -0.16, "mean_absolute_difference_as_percent_of_the_mean_size": 8.8, "mean_absolute_difference_in_changes_between_members_as_percent_of_their_mean_size": 52.1}, "RPBE against r²SCAN+rVV10": {"on_each_member's_sign": {"agree": 4, "disagree": 0}, "on_each_pair's_order": {"agree": 5, "disagree": 0, "too_close_to_tell": 1}, "mean_difference": -0.155, "mean_absolute_difference_as_percent_of_the_mean_size": 8.5, "mean_absolute_difference_in_changes_between_members_as_percent_of_their_mean_size": 92.4}, "ωB97M-V on a cluster against r²SCAN+rVV10": {"on_each_member's_sign": {"agree": 4, "disagree": 0}, "on_each_pair's_order": {"agree": 5, "disagree": 0, "too_close_to_tell": 1}, "mean_difference": 0.338, "mean_absolute_difference_as_percent_of_the_mean_size": 18.6, "mean_absolute_difference_in_changes_between_members_as_percent_of_their_mean_size": 66.4}}}, {"quantity": "the largest rise on the whole way from the reactants to the products, any desorption included, in eV", "methods_and_checks": ["Plane-wave PAW DFT on slabs in VASP 6.6.1, with no zero-point terms. A learned potential proposed the structures, r²SCAN+rVV10 converged them, and any other method is a single point on those. Where 17 saddles from the same search were set against experiments, mostly for small molecules on silicon and metals, r²SCAN+rVV10's energy from the gas was off by 0.38 eV on average (70% of their mean size), and too low in 16. Against seven measured activation energies of eliminations from silanes, halodisilanes and germanes in the gas, r²SCAN+rVV10 with zero-point terms was off by 0.18 eV on average (8%), and missed our mark on the changes between like reactions (0.28 eV off, or about 100% of their mean size). On those molecules ωB97M-V (7%) and CCSD(T) (5%) met our marks. The highest step of one atom's removal didn't predict the measured activation energies of eight whole etches of Si and SiO₂, and missed our mark. Three of those, all by halogens or their atoms, had a stage for which no path to a stable product was found, and the other five were off by 0.8 eV on average (about 80%). These checks, and any counts of repeated searches, are from calculations in our DFT code, another code. The quickest 26 of 28 steps that were searched afresh in both codes had the same sort of outcome, though in one a search found only a part of the path. Their r²SCAN+rVV10 barriers and other energies differed by a mean 0.018 eV (under 2%), and by at most 0.05 eV but for two reaction energies (0.13 and 0.28 eV), whose searches probably found different products. The other 2 weren't compared. RPBE has no dispersion term, so can put a state that dispersion binds, as it does a large adsorbed molecule, far too high. The methods' agreement is therefore also counted without it. A value “on a cluster” is a hybrid's on the slab, corrected to the named method on a cluster that is cut from it, and so isn't independent of that hybrid's."], "members": [{"member": "HCl", "r²SCAN+rVV10": 2.01, "HSE06-D3(BJ)": 2.24, "rev-vdW-DF2": 1.83, "RPBE": 2.02, "ωB97M-V on a cluster": 2.38}, {"member": "HF", "note": "Its own record lists a doubt.", "r²SCAN+rVV10": 1.89, "HSE06-D3(BJ)": 2.15, "rev-vdW-DF2": 1.8, "RPBE": 1.87, "ωB97M-V on a cluster": 2.19}, {"member": "H₂O", "r²SCAN+rVV10": 1.68, "HSE06-D3(BJ)": 1.88, "rev-vdW-DF2": 1.58, "RPBE": 1.53, "ωB97M-V on a cluster": 1.9}, {"member": "I₂", "note": "Its own record lists a doubt.", "r²SCAN+rVV10": 1.69, "HSE06-D3(BJ)": 1.81, "rev-vdW-DF2": 1.42, "RPBE": 1.52, "ωB97M-V on a cluster": 2.15}], "agreement": {"margin": 0.03, "all methods but RPBE and ωB97M-V on a cluster": {"on_each_member's_sign": {"agree": 4, "disagree": 0}, "on_each_pair's_order": {"agree": 4, "disagree": 0, "too_close_to_tell": 2}}, "all methods": {"on_each_member's_sign": {"agree": 4, "disagree": 0}, "on_each_pair's_order": {"agree": 4, "disagree": 1, "too_close_to_tell": 1}}, "HSE06-D3(BJ) against r²SCAN+rVV10": {"on_each_member's_sign": {"agree": 4, "disagree": 0}, "on_each_pair's_order": {"agree": 5, "disagree": 0, "too_close_to_tell": 1}, "mean_difference": 0.203, "mean_absolute_difference_as_percent_of_the_mean_size": 11.1, "mean_absolute_difference_in_changes_between_members_as_percent_of_their_mean_size": 37.8}, "rev-vdW-DF2 against r²SCAN+rVV10": {"on_each_member's_sign": {"agree": 4, "disagree": 0}, "on_each_pair's_order": {"agree": 4, "disagree": 0, "too_close_to_tell": 2}, "mean_difference": -0.16, "mean_absolute_difference_as_percent_of_the_mean_size": 8.8, "mean_absolute_difference_in_changes_between_members_as_percent_of_their_mean_size": 52.1}, "RPBE against r²SCAN+rVV10": {"on_each_member's_sign": {"agree": 4, "disagree": 0}, "on_each_pair's_order": {"agree": 5, "disagree": 0, "too_close_to_tell": 1}, "mean_difference": -0.0825, "mean_absolute_difference_as_percent_of_the_mean_size": 4.8, "mean_absolute_difference_in_changes_between_members_as_percent_of_their_mean_size": 56.3}, "ωB97M-V on a cluster against r²SCAN+rVV10": {"on_each_member's_sign": {"agree": 4, "disagree": 0}, "on_each_pair's_order": {"agree": 5, "disagree": 0, "too_close_to_tell": 1}, "mean_difference": 0.338, "mean_absolute_difference_as_percent_of_the_mean_size": 18.6, "mean_absolute_difference_in_changes_between_members_as_percent_of_their_mean_size": 66.4}}}, {"quantity": "the saddle's energy from the gas, in eV", "methods_and_checks": ["Plane-wave PAW DFT on slabs in VASP 6.6.1, with no zero-point terms. A learned potential proposed the structures, r²SCAN+rVV10 converged them, and any other method is a single point on those. Where 17 saddles from the same search were set against experiments, mostly for small molecules on silicon and metals, r²SCAN+rVV10's energy from the gas was off by 0.38 eV on average (70% of their mean size), and too low in 16. Against seven measured activation energies of eliminations from silanes, halodisilanes and germanes in the gas, r²SCAN+rVV10 with zero-point terms was off by 0.18 eV on average (8%), and missed our mark on the changes between like reactions (0.28 eV off, or about 100% of their mean size). On those molecules ωB97M-V (7%) and CCSD(T) (5%) met our marks. The highest step of one atom's removal didn't predict the measured activation energies of eight whole etches of Si and SiO₂, and missed our mark. Three of those, all by halogens or their atoms, had a stage for which no path to a stable product was found, and the other five were off by 0.8 eV on average (about 80%). These checks, and any counts of repeated searches, are from calculations in our DFT code, another code. The quickest 26 of 28 steps that were searched afresh in both codes had the same sort of outcome, though in one a search found only a part of the path. Their r²SCAN+rVV10 barriers and other energies differed by a mean 0.018 eV (under 2%), and by at most 0.05 eV but for two reaction energies (0.13 and 0.28 eV), whose searches probably found different products. The other 2 weren't compared. RPBE has no dispersion term, so can put a state that dispersion binds, as it does a large adsorbed molecule, far too high. The methods' agreement is therefore also counted without it. A value “on a cluster” is a hybrid's on the slab, corrected to the named method on a cluster that is cut from it, and so isn't independent of that hybrid's."], "members": [{"member": "HCl", "r²SCAN+rVV10": 1.78, "HSE06-D3(BJ)": 1.96, "rev-vdW-DF2": 1.59, "RPBE": 2.02, "ωB97M-V on a cluster": 2.15}, {"member": "HF", "note": "Its own record lists a doubt.", "r²SCAN+rVV10": 1.64, "HSE06-D3(BJ)": 1.94, "rev-vdW-DF2": 1.59, "RPBE": 1.85, "ωB97M-V on a cluster": 2.0}, {"member": "H₂O", "r²SCAN+rVV10": 1.43, "HSE06-D3(BJ)": 1.66, "rev-vdW-DF2": 1.37, "RPBE": 1.53, "ωB97M-V on a cluster": 1.7}, {"member": "I₂", "note": "Its own record lists a doubt.", "r²SCAN+rVV10": 1.19, "HSE06-D3(BJ)": 1.11, "rev-vdW-DF2": 0.84, "RPBE": 1.52, "ωB97M-V on a cluster": 1.57}], "agreement": {"margin": 0.03, "all methods but RPBE and ωB97M-V on a cluster": {"on_each_member's_sign": {"agree": 4, "disagree": 0}, "on_each_pair's_order": {"agree": 5, "disagree": 0, "too_close_to_tell": 1}}, "all methods": {"on_each_member's_sign": {"agree": 4, "disagree": 0}, "on_each_pair's_order": {"agree": 4, "disagree": 0, "too_close_to_tell": 2}}, "HSE06-D3(BJ) against r²SCAN+rVV10": {"on_each_member's_sign": {"agree": 4, "disagree": 0}, "on_each_pair's_order": {"agree": 5, "disagree": 0, "too_close_to_tell": 1}, "mean_difference": 0.158, "mean_absolute_difference_as_percent_of_the_mean_size": 13.1, "mean_absolute_difference_in_changes_between_members_as_percent_of_their_mean_size": 60.1}, "rev-vdW-DF2 against r²SCAN+rVV10": {"on_each_member's_sign": {"agree": 4, "disagree": 0}, "on_each_pair's_order": {"agree": 5, "disagree": 0, "too_close_to_tell": 1}, "mean_difference": -0.162, "mean_absolute_difference_as_percent_of_the_mean_size": 10.8, "mean_absolute_difference_in_changes_between_members_as_percent_of_their_mean_size": 52.0}, "RPBE against r²SCAN+rVV10": {"on_each_member's_sign": {"agree": 4, "disagree": 0}, "on_each_pair's_order": {"agree": 5, "disagree": 0, "too_close_to_tell": 1}, "mean_difference": 0.22, "mean_absolute_difference_as_percent_of_the_mean_size": 14.6, "mean_absolute_difference_in_changes_between_members_as_percent_of_their_mean_size": 36.4}, "ωB97M-V on a cluster against r²SCAN+rVV10": {"on_each_member's_sign": {"agree": 4, "disagree": 0}, "on_each_pair's_order": {"agree": 6, "disagree": 0}, "mean_difference": 0.345, "mean_absolute_difference_as_percent_of_the_mean_size": 22.8, "mean_absolute_difference_in_changes_between_members_as_percent_of_their_mean_size": 17.2}}}, {"quantity": "the adsorption energy, in eV", "methods_and_checks": ["Plane-wave PAW DFT on slabs in VASP 6.6.1, with no zero-point terms. A learned potential proposed the structures, r²SCAN+rVV10 converged them, and any other method is a single point on those. Where 17 saddles from the same search were set against experiments, mostly for small molecules on silicon and metals, r²SCAN+rVV10's energy from the gas was off by 0.38 eV on average (70% of their mean size), and too low in 16. Against seven measured activation energies of eliminations from silanes, halodisilanes and germanes in the gas, r²SCAN+rVV10 with zero-point terms was off by 0.18 eV on average (8%), and missed our mark on the changes between like reactions (0.28 eV off, or about 100% of their mean size). On those molecules ωB97M-V (7%) and CCSD(T) (5%) met our marks. The highest step of one atom's removal didn't predict the measured activation energies of eight whole etches of Si and SiO₂, and missed our mark. Three of those, all by halogens or their atoms, had a stage for which no path to a stable product was found, and the other five were off by 0.8 eV on average (about 80%). These checks, and any counts of repeated searches, are from calculations in our DFT code, another code. The quickest 26 of 28 steps that were searched afresh in both codes had the same sort of outcome, though in one a search found only a part of the path. Their r²SCAN+rVV10 barriers and other energies differed by a mean 0.018 eV (under 2%), and by at most 0.05 eV but for two reaction energies (0.13 and 0.28 eV), whose searches probably found different products. The other 2 weren't compared. RPBE has no dispersion term, so can put a state that dispersion binds, as it does a large adsorbed molecule, far too high. The methods' agreement is therefore also counted without it. A value “on a cluster” is a hybrid's on the slab, corrected to the named method on a cluster that is cut from it, and so isn't independent of that hybrid's."], "members": [{"member": "HCl", "r²SCAN+rVV10": -0.23, "HSE06-D3(BJ)": -0.27, "rev-vdW-DF2": -0.24, "RPBE": 0.06, "ωB97M-V on a cluster": -0.23}, {"member": "HF", "note": "Its own record lists a doubt.", "r²SCAN+rVV10": -0.25, "HSE06-D3(BJ)": -0.21, "rev-vdW-DF2": -0.22, "RPBE": -0.02, "ωB97M-V on a cluster": -0.19}, {"member": "H₂O", "r²SCAN+rVV10": -0.24, "HSE06-D3(BJ)": -0.22, "rev-vdW-DF2": -0.21, "RPBE": 0.09, "ωB97M-V on a cluster": -0.2}, {"member": "I₂", "note": "Its own record lists a doubt.", "r²SCAN+rVV10": -0.51, "HSE06-D3(BJ)": -0.7, "rev-vdW-DF2": -0.58, "RPBE": 0.15, "ωB97M-V on a cluster": -0.58}], "agreement": {"margin": 0.03, "all methods but RPBE and ωB97M-V on a cluster": {"on_each_member's_sign": {"agree": 4, "disagree": 0}, "on_each_pair's_order": {"agree": 3, "disagree": 0, "too_close_to_tell": 3}}, "all methods": {"on_each_member's_sign": {"agree": 0, "disagree": 3, "too_close_to_tell": 1}, "on_each_pair's_order": {"agree": 0, "disagree": 4, "too_close_to_tell": 2}}, "HSE06-D3(BJ) against r²SCAN+rVV10": {"on_each_member's_sign": {"agree": 4, "disagree": 0}, "on_each_pair's_order": {"agree": 3, "disagree": 0, "too_close_to_tell": 3}, "mean_difference": -0.0425, "mean_absolute_difference_as_percent_of_the_mean_size": 23.6, "mean_absolute_difference_in_changes_between_members_as_percent_of_their_mean_size": 88.2}, "rev-vdW-DF2 against r²SCAN+rVV10": {"on_each_member's_sign": {"agree": 4, "disagree": 0}, "on_each_pair's_order": {"agree": 3, "disagree": 0, "too_close_to_tell": 3}, "mean_difference": -0.005, "mean_absolute_difference_as_percent_of_the_mean_size": 11.4, "mean_absolute_difference_in_changes_between_members_as_percent_of_their_mean_size": 40.0}, "RPBE against r²SCAN+rVV10": {"on_each_member's_sign": {"agree": 0, "disagree": 3, "too_close_to_tell": 1}, "on_each_pair's_order": {"agree": 0, "disagree": 3, "too_close_to_tell": 3}, "mean_difference": 0.378, "mean_absolute_difference_as_percent_of_the_mean_size": 122.8, "mean_absolute_difference_in_changes_between_members_as_percent_of_their_mean_size": 156.5}, "ωB97M-V on a cluster against r²SCAN+rVV10": {"on_each_member's_sign": {"agree": 4, "disagree": 0}, "on_each_pair's_order": {"agree": 3, "disagree": 0, "too_close_to_tell": 3}, "mean_difference": 0.0075, "mean_absolute_difference_as_percent_of_the_mean_size": 13.8, "mean_absolute_difference_in_changes_between_members_as_percent_of_their_mean_size": 50.6}}}, {"quantity": "the reaction energy, in eV", "methods_and_checks": ["Plane-wave PAW DFT on slabs in VASP 6.6.1, with no zero-point terms. A learned potential proposed the structures, r²SCAN+rVV10 converged them, and any other method is a single point on those. Where 17 saddles from the same search were set against experiments, mostly for small molecules on silicon and metals, r²SCAN+rVV10's energy from the gas was off by 0.38 eV on average (70% of their mean size), and too low in 16. Against seven measured activation energies of eliminations from silanes, halodisilanes and germanes in the gas, r²SCAN+rVV10 with zero-point terms was off by 0.18 eV on average (8%), and missed our mark on the changes between like reactions (0.28 eV off, or about 100% of their mean size). On those molecules ωB97M-V (7%) and CCSD(T) (5%) met our marks. The highest step of one atom's removal didn't predict the measured activation energies of eight whole etches of Si and SiO₂, and missed our mark. Three of those, all by halogens or their atoms, had a stage for which no path to a stable product was found, and the other five were off by 0.8 eV on average (about 80%). These checks, and any counts of repeated searches, are from calculations in our DFT code, another code. The quickest 26 of 28 steps that were searched afresh in both codes had the same sort of outcome, though in one a search found only a part of the path. Their r²SCAN+rVV10 barriers and other energies differed by a mean 0.018 eV (under 2%), and by at most 0.05 eV but for two reaction energies (0.13 and 0.28 eV), whose searches probably found different products. The other 2 weren't compared. RPBE has no dispersion term, so can put a state that dispersion binds, as it does a large adsorbed molecule, far too high. The methods' agreement is therefore also counted without it. A value “on a cluster” is a hybrid's on the slab, corrected to the named method on a cluster that is cut from it, and so isn't independent of that hybrid's."], "members": [{"member": "HCl", "r²SCAN+rVV10": -0.21, "HSE06-D3(BJ)": 0.28, "rev-vdW-DF2": -0.04, "RPBE": -0.91, "ωB97M-V on a cluster": 0.07}, {"member": "HF", "note": "Its own record lists a doubt.", "r²SCAN+rVV10": -0.67, "HSE06-D3(BJ)": -0.05, "rev-vdW-DF2": -0.42, "RPBE": -1.32, "ωB97M-V on a cluster": -0.38}, {"member": "H₂O", "r²SCAN+rVV10": -0.31, "HSE06-D3(BJ)": 0.27, "rev-vdW-DF2": -0.08, "RPBE": -0.94, "ωB97M-V on a cluster": -0.02}, {"member": "I₂", "note": "Its own record lists a doubt.", "r²SCAN+rVV10": -1.3, "HSE06-D3(BJ)": -0.98, "rev-vdW-DF2": -1.08, "RPBE": -1.69, "ωB97M-V on a cluster": -1.07}], "agreement": {"margin": 0.03, "all methods but RPBE and ωB97M-V on a cluster": {"on_each_member's_sign": {"agree": 2, "disagree": 2}, "on_each_pair's_order": {"agree": 5, "disagree": 0, "too_close_to_tell": 1}}, "all methods": {"on_each_member's_sign": {"agree": 2, "disagree": 2}, "on_each_pair's_order": {"agree": 5, "disagree": 0, "too_close_to_tell": 1}}, "HSE06-D3(BJ) against r²SCAN+rVV10": {"on_each_member's_sign": {"agree": 2, "disagree": 2}, "on_each_pair's_order": {"agree": 5, "disagree": 0, "too_close_to_tell": 1}, "mean_difference": 0.503, "mean_absolute_difference_as_percent_of_the_mean_size": 80.7, "mean_absolute_difference_in_changes_between_members_as_percent_of_their_mean_size": 27.3}, "rev-vdW-DF2 against r²SCAN+rVV10": {"on_each_member's_sign": {"agree": 4, "disagree": 0}, "on_each_pair's_order": {"agree": 6, "disagree": 0}, "mean_difference": 0.217, "mean_absolute_difference_as_percent_of_the_mean_size": 34.9, "mean_absolute_difference_in_changes_between_members_as_percent_of_their_mean_size": 6.9}, "RPBE against r²SCAN+rVV10": {"on_each_member's_sign": {"agree": 4, "disagree": 0}, "on_each_pair's_order": {"agree": 5, "disagree": 0, "too_close_to_tell": 1}, "mean_difference": -0.593, "mean_absolute_difference_as_percent_of_the_mean_size": 95.2, "mean_absolute_difference_in_changes_between_members_as_percent_of_their_mean_size": 26.2}, "ωB97M-V on a cluster against r²SCAN+rVV10": {"on_each_member's_sign": {"agree": 2, "disagree": 1, "too_close_to_tell": 1}, "on_each_pair's_order": {"agree": 6, "disagree": 0}, "mean_difference": 0.273, "mean_absolute_difference_as_percent_of_the_mean_size": 43.8, "mean_absolute_difference_in_changes_between_members_as_percent_of_their_mean_size": 5.2}}}]}